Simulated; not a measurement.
{"formula": "C13H18O2", "space_group": "P-1", "property": "refractive index and optical absorption", "method": {"name": "r²SCAN+rVV10 by independent particles, moved to HSE06's gap, without excitons, local fields, phonons or spin–orbit coupling", "program": "dft", "known_error": "In our tests on three crystals of molecules or rare-gas atoms the refractive index was 6 to 9% too high, partly because their relaxed cells are denser than the measured ones."}, "notes": ["The onsets rest on HSE06's gap, which is too narrow in such crystals, and leave out excitons, which lower a real edge and so take back much of that error, or reverse it. In our two tests, that gap lay 0.3 and 0.4 eV above the measured edge of absorption.", "Coordinates of k are in the reciprocal axes of the conventional cell.", "The remaining notes are on the crystal's structure and ground state.", "In a crystal of molecules, the gap in r²SCAN+rVV10 was typically 35 to 45% narrower than by G₀W₀ in our tests."], "values": {"refractive_index_at_long_wavelengths": 1.65, "electronic_permittivity": 2.71, "refractive_index_at_589_nm": 1.67, "refractive_index_at_589_nm_by_polarisation": {"at 29° from b": 1.63, "nearly perpendicular to the ab plane": 1.67, "at 30° from a": 1.7}, "birefringence_at_long_wavelengths": 0.061, "birefringence_at_589_nm": 0.069, "abbe_number": 54, "onset_of_direct_absorption_at_1_per_μm_eV": 5.78, "onset_above_band_gap_eV": 0.0, "onset_of_direct_absorption_at_10_per_μm_eV": 5.82, "direct_absorption_at_589_nm_per_μm": 0, "efficiency_of_an_ideal_solar_cell_0.5_μm_thick_by_direct_absorption_percent": 0.0}, "structure": {"cell": {"a": 6.549, "b": 7.253, "c": 10.939, "alpha": 94.86, "beta": 93.07, "gamma": 92.01}, "sites": [["C", "2i", 0.0229, 0.3095, 0.1449], ["C", "2i", 0.0256, 0.0028, 0.2055], ["C", "2i", 0.032, 0.2284, 0.4699], ["C", "2i", 0.061, 0.5161, 0.174], ["C", "2i", 0.0998, 0.1999, 0.2502], ["C", "2i", 0.1836, 0.9707, 0.8549], ["C", "2i", 0.1955, 0.77, 0.8843], ["C", "2i", 0.2526, 0.194, 0.5034], ["C", "2i", 0.2909, 0.5553, 0.2011], ["C", "2i", 0.3248, 0.2378, 0.2852], ["C", "2i", 0.3318, 0.1018, 0.8744], ["C", "2i", 0.3739, 0.447, 0.3057], ["C", "2i", 0.3857, 0.1369, 0.3974], ["H", "2i", 0.0217, 0.4359, 0.7457], ["H", "2i", 0.0051, 0.5916, 0.0973], ["H", "2i", 0.0242, 0.9078, 0.2777], ["H", "2i", 0.1156, 0.264, 0.0679], ["H", "2i", 0.129, 0.9494, 0.1362], ["H", "2i", 0.2511, 0.7553, 0.9788], ["H", "2i", 0.2542, 0.0942, 0.5727], ["H", "2i", 0.3005, 0.6976, 0.8241], ["H", "2i", 0.3103, 0.2404, 0.8468], ["H", "2i", 0.3233, 0.7031, 0.2252], ["H", "2i", 0.3104, 0.5041, 0.3907], ["H", "2i", 0.311, 0.3254, 0.5517], ["H", "2i", 0.3711, 0.5172, 0.1174], ["H", "2i", 0.367, -0.0127, 0.3746], ["H", "2i", 0.4068, 0.1807, 0.2067], ["H", "2i", 0.4796, 0.0753, 0.9175], ["H", "2i", 0.4532, 0.8319, 0.5744], ["H", "2i", 0.4595, 0.5321, 0.6816], ["O", "2i", 0.026, 0.7436, 0.646], ["O", "2i", 0.0957, 0.7572, 0.4535]], "relaxed_in": "r²SCAN+rVV10", "starting_structure": "a measured one from the Crystallography Open Database"}, "ground_state": {"method": "r²SCAN+rVV10", "program": "dft", "energy_above_hull_meV_per_atom": 122, "magnetic_order": "none"}, "notes_on_the_results": {"notes": ["Every transition is moved up by 1.00 eV, which makes the least direct gap 5.78 eV, as in HSE06. That is also its band gap.", "The transition across r²SCAN+rVV10's least direct gap, at the zone-boundary point k = (0.5, 0, −0.5), is weak: its Kane energy 2|p|²/m is 0.83 eV, as a mean over polarisations. The first transition at that point whose mean Kane energy is 1 eV or more lies 1.62 eV higher. But absorption is strong just above that gap, so the transition across the least direct gap doesn't describe the edge.", "Some polarisation reaches 1 per μm at 5.78 eV, and at 6.43 eV all of them do, a spread of 0.65 eV. The first polarisation lies at 47° from a and the last at 43° from b, 89° apart.", "Up to 13 eV, the mean ε₂, smoothed by 0.1 eV, has peaks of 1.1 at 6.6 eV and 1.1 at 7.4 eV.", "The remaining notes are on the crystal's structure and ground state.", "Its volume ends 7% smaller than in the measured structure from which it began. The calculation leaves out thermal and zero-point expansion."]}, "run_times": {"this_property": ["HSE06 single point with band energies (66 atoms, 12 k-points, bands at 6 k-points): 27 s on 16 vCPUs (AMD EPYC).", "r²SCAN+rVV10 single point with independent-particle optics (66 atoms, 36 k-points, 18-point k-mesh for the optics, 222 bands, k·p interpolation between the k-points): 42 s on 16 vCPUs (AMD EPYC).", "r²SCAN+rVV10 single point with independent-particle optics (66 atoms, 36 k-points, 1 k-point for the optics, 99 empty bands): 28 s on 16 vCPUs (AMD EPYC).", "Together these used 26 vCPU-minutes."]}}